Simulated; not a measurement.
{"material": "amorphous Si₆₇B₂₈Li₅ oxide", "family": "silicate glasses and oxynitrides", "design": {"base": "Si", "second": "B", "second_percent": 28, "third": "Li", "third_percent": 5, "fourth": null, "fourth_percent": 0, "nitrogen": 0}, "nominal_atomic_percent": {"B": 10.05, "Li": 1.8, "O": 64.09, "Si": 24.06}, "method": "One cell of this glass, which learned potentials quenched from the melt and DFT then relaxed. One cell's values scatter about the glass's. Springs kept the hot anions from pairing. So fast a quench leaves more disorder than a real glass has, and the composition may really crystallise or unmix. VASP then calculated the cells in r²SCAN+rVV10 at one k-point, without spin. A cell counts as relaxed if no force is over 0.15 eV/Å. A learned potential proposes how the ions follow a strain or a field, and directions in which it slides are pinned. That can leave one cell's modulus a fifth too high. The moduli are Voigt's averages, an upper bound. Neighbours are counted within 1.32 times the cation's usual distance to its three nearest anions, and their means are over the cations. The mean bond length averages each kind of bond's median. The formation energy is from the elements' crystals and molecules, whose runs had their own cutoff and k-meshes, with no correction. The electrons' responses are plain r²SCAN's. The spectrum is of independent electrons on a finer mesh, with the empty bands raised by HSE06's shift. Tauc's line is fitted where α is 30,000 to 200,000 per cm, and no gap is given where it ends well below the cells' lowest transitions. The index is at 633 nm, from ε∞ in a finite field, with that spectrum's dispersion.", "check_against_measurements": {"summary": "Against measurements on dense films and bulk glasses of oxides and oxynitrides, this method's mean error, and its root-mean-square error in a change, were: density 1% low and 5% (45 cases); Young's modulus 18% low and 21% (29 cases); index 1% high and 3% (34 cases); dielectric constant κ 3% low and 37% (76 cases); Tauc gap 13% low and 23% (31 cases, and 1 with no value). Over amorphous materials of all sorts, they were 1% high and 2% for 50 bond lengths, and 1% high and 13% for 53 coordination numbers. No formation energy or thermal conductivity was compared.", "properties": {"density": {"bar": "met", "least_change_taken_as_resolved": "12%"}, "Young's modulus": {"bar": "missed, with an error in a change of 21% (23% among films), against a bar of 11% and 64% for predicting no change", "least_change_taken_as_resolved": "26%"}, "refractive index": {"bar": "missed, with an error in a change of 4.1% among films, against a bar of 3.5% and 19% for predicting no change", "least_change_taken_as_resolved": "7%"}, "dielectric constant κ": {"bar": "missed, with an error in a change of 37% (45% among films), against a bar of 15% and 90% for predicting no change", "least_change_taken_as_resolved": "57%"}, "Tauc gap": {"bar": "missed, with an error in a change of 23%, against a bar of 9% and 39% for predicting no change", "least_change_taken_as_resolved": "26%"}, "mean bond length": {"bar": "missed, with an error in a change of 2.7% among films, against a bar of 2% and 22% for predicting no change", "least_change_taken_as_resolved": "4%"}, "mean coordination number": {"bar": "missed, with an error in a change of 13% (15% among films), against a bar of 10% and 69% for predicting no change", "least_change_taken_as_resolved": "17%"}}}, "atoms_in_the_cell": {"B": 11, "Li": 1, "O": 67, "Si": 25}, "density_g_per_cm3": 2.124, "youngs_modulus_gpa": 55.742, "mean_coordination": 3.676, "mean_bond_length_angstrom": 1.577, "formation_energy_ev_per_atom": -2.834, "bulk_modulus_gpa": 30.226, "shear_modulus_gpa": 23.369, "failures": [], "structure_from_the_learned_potential": {"cubic_cell_side_angstrom": 11.4, "positions_angstrom": {"B": [[4.911, 6.235, 4.498], [0.243, 6.49, 4.996], [2.059, 2.009, 2.972], [6.095, 10.172, 7.044], [2.454, 4.517, 6.911], [0.662, 2.704, 6.506], [3.724, 7.755, 10.905], [7.287, 11.028, 11.288], [4.391, 3.485, 10.697], [10.666, 9.566, 6.654], [1.701, 9.311, 7.046]], "Li": [[8.655, 1.551, 1.488]], "O": [[8.77, 4.29, 5.799], [11.35, 7.616, 10.46], [10.591, 6.189, 5.712], [5.522, 0.982, 1.32], [7.252, 5.017, 8.578], [10.185, 2.289, 10.321], [5.831, 2.833, 8.114], [9.672, 1.315, 3.49], [9.864, 9.621, 1.307], [5.405, 4.299, 10.272], [5.552, 10.992, 6.1], [4.858, 0.582, 3.761], [9.685, 9.147, 5.797], [8.137, 10.855, 4.509], [7.807, 8.072, 2.329], [1.189, 1.558, 7.017], [9.323, 6.614, 9.08], [3.618, 1.239, 7.956], [3.532, 11.307, 11.338], [9.415, 9.211, 9.47], [4.48, 7.119, 5.436], [1.162, 10.59, 0.856], [11.363, 10.648, 3.053], [10.81, 2.648, 5.978], [8.318, 1.774, 5.702], [1.287, 3.917, 6.526], [2.58, 1.313, 1.911], [9.148, 2.846, 7.986], [3.233, 4.036, 11.156], [7.362, 9.712, 0.356], [3.402, 5.024, 2.129], [2.44, 8.235, 10.959], [4.048, 6.574, 0.115], [1.3, 1.441, 11.017], [7.602, 2.805, 10.013], [6.105, 11.277, 10.524], [2.743, 2.979, 3.645], [2.745, 8.493, 6.82], [10.455, 10.58, 7.54], [1.213, 6.733, 4.297], [4.827, 2.116, 5.839], [8.726, 0.477, 8.925], [3.005, 0.223, 5.622], [6.898, 7.616, 8.898], [4.685, 8.441, 10.233], [7.235, 1.587, 3.203], [5.332, 9.571, 7.98], [2.482, 5.871, 6.826], [1.9, 10.509, 7.699], [8.468, 6.297, 4.145], [7.25, 8.493, 4.837], [10.703, 1.159, 1.229], [4.363, 4.972, 4.49], [8.901, 7.567, 0.062], [1.524, 5.959, 0.482], [5.903, 6.593, 3.61], [10.899, 11.198, 10.164], [5.187, 3.122, 2.771], [3.533, 3.849, 7.411], [4.538, 2.14, 10.59], [8.193, 0.538, 0.145], [0.47, 8.928, 6.581], [8.184, 6.643, 6.758], [0.629, 8.224, 1.56], [7.445, 9.929, 6.966], [4.514, 7.042, 8.036], [0.792, 1.76, 3.408]], "Si": [[3.53, 7.097, 6.752], [8.991, 5.86, 5.601], [11.1, 1.158, 11.02], [8.15, 9.615, 5.544], [9.772, 7.761, 10.121], [7.332, 7.369, 3.687], [5.387, 8.176, 8.813], [3.934, 4.02, 3.256], [7.888, 6.469, 8.343], [4.453, 2.527, 7.366], [11.032, 0.823, 2.806], [5.66, 1.581, 2.774], [4.558, 0.59, 5.332], [8.473, 8.786, 1.041], [1.116, 7.503, 0.178], [9.276, 2.886, 6.395], [9.844, 10.703, 9.036], [0.042, 9.725, 1.692], [3.043, 5.399, 0.616], [6.538, 3.752, 9.246], [8.875, 2.035, 9.375], [8.304, 1.022, 4.29], [4.945, 0.712, 11.235], [2.408, 0.518, 7.123], [2.163, 0.441, 0.578]]}}, "structure_relaxed_by_dft": {"cubic_cell_side_angstrom": 11.41, "positions_angstrom": {"B": [[4.916, 6.239, 4.511], [0.26, 6.479, 4.997], [2.062, 2.008, 2.973], [6.101, 10.19, 7.052], [2.447, 4.521, 6.911], [0.66, 2.707, 6.501], [3.726, 7.767, 10.92], [7.304, 11.051, 11.298], [4.386, 3.478, 10.704], [10.674, 9.576, 6.651], [1.708, 9.325, 7.036]], "Li": [[8.671, 1.583, 1.49]], "O": [[8.798, 4.308, 5.82], [11.35, 7.628, 10.482], [10.61, 6.216, 5.715], [5.536, 0.997, 1.305], [7.251, 5.026, 8.584], [10.195, 2.276, 10.331], [5.832, 2.845, 8.111], [9.68, 1.311, 3.489], [9.876, 9.625, 1.315], [5.408, 4.288, 10.282], [5.549, 10.995, 6.097], [4.866, 0.585, 3.75], [9.688, 9.169, 5.79], [8.132, 10.872, 4.509], [7.816, 8.094, 2.351], [1.193, 1.561, 7.004], [9.326, 6.608, 9.107], [3.626, 1.239, 7.949], [3.544, 11.299, 11.355], [9.413, 9.211, 9.486], [4.483, 7.117, 5.452], [1.165, 10.598, 0.874], [11.368, 10.648, 3.071], [10.812, 2.638, 5.981], [8.318, 1.79, 5.696], [1.28, 3.926, 6.515], [2.576, 1.322, 1.9], [9.156, 2.838, 7.995], [3.233, 4.035, 11.173], [7.37, 9.736, 0.371], [3.409, 5.029, 2.129], [2.436, 8.242, 10.969], [4.045, 6.578, 0.114], [1.306, 1.422, 11.01], [7.605, 2.806, 10.014], [6.123, 11.299, 10.527], [2.752, 2.977, 3.648], [2.751, 8.502, 6.825], [10.461, 10.571, 7.558], [1.238, 6.7, 4.302], [4.841, 2.111, 5.833], [8.73, 0.469, 8.936], [3.008, 0.229, 5.609], [6.904, 7.626, 8.908], [4.693, 8.455, 10.252], [7.24, 1.592, 3.198], [5.343, 9.584, 7.992], [2.484, 5.88, 6.852], [1.904, 10.525, 7.69], [8.473, 6.317, 4.165], [7.246, 8.506, 4.857], [10.727, 1.15, 1.235], [4.369, 4.973, 4.493], [8.897, 7.577, 0.074], [1.522, 5.964, 0.478], [5.911, 6.6, 3.625], [10.905, 11.191, 10.18], [5.192, 3.127, 2.772], [3.531, 3.844, 7.392], [4.524, 2.13, 10.592], [8.215, 0.549, 0.146], [0.475, 8.949, 6.556], [8.203, 6.659, 6.775], [0.635, 8.227, 1.573], [7.459, 9.965, 6.976], [4.515, 7.057, 8.056], [0.799, 1.746, 3.42]], "Si": [[3.533, 7.105, 6.769], [9.012, 5.878, 5.617], [11.112, 1.145, 11.032], [8.151, 9.636, 5.55], [9.772, 7.765, 10.142], [7.333, 7.385, 3.703], [5.391, 8.192, 8.829], [3.936, 4.024, 3.26], [7.893, 6.477, 8.358], [4.458, 2.529, 7.358], [11.045, 0.817, 2.814], [5.665, 1.585, 2.764], [4.566, 0.585, 5.324], [8.476, 8.8, 1.054], [1.114, 7.512, 0.183], [9.283, 2.889, 6.404], [9.845, 10.703, 9.05], [0.044, 9.73, 1.706], [3.043, 5.402, 0.617], [6.541, 3.754, 9.249], [8.88, 2.029, 9.388], [8.308, 1.028, 4.287], [4.949, 0.708, 11.237], [2.412, 0.522, 7.112], [2.171, 0.433, 0.574]]}}, "run_times": ["melt and quench on the learned potential PET-MAD-S 1.6 (with VASP's single points, to correct its pressure), 6 runs (100 to 104 atoms): 5,326 to 6,188 s each on 4 vCPUs (AMD EPYC).", "r²SCAN+rVV10 relaxation in VASP, 6 runs (100 to 104 atoms): 149 to 527 s each on 16 vCPUs (AMD EPYC, Intel Xeon).", "r²SCAN response to a field in VASP, 4 runs (100 atoms): 741 to 1,072 s each on 16 vCPUs (AMD EPYC, Intel Xeon).", "r²SCAN response to a field in VASP (again, by damped steps, as the Born charges had missed their sum rule), 3 runs (100 atoms): 1,053 to 2,318 s each on 16 vCPUs (AMD EPYC, Intel Xeon).", "r²SCAN+rVV10 force constants in VASP, 4 runs (100 atoms): 359 to 1,148 s each on 16 vCPUs (AMD EPYC, Intel Xeon).", "r²SCAN+rVV10 elastic constants in VASP, 6 runs (100 to 104 atoms): 627 to 1,037 s each on 16 vCPUs (Intel Xeon).", "HSE06 levels in VASP, 4 runs (100 atoms): 57 to 182 s each on 16 vCPUs (AMD EPYC, Intel Xeon).", "r²SCAN optical spectrum in VASP, 4 runs (100 atoms): 354 to 514 s each on 16 vCPUs (AMD EPYC, Intel Xeon)."]}